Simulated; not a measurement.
{"formula": "K3Mn2SnCl9", "space_group": "P-3m1", "property": "relaxed structure and formation energy", "method": {"name": "r²SCAN+U+rVV10 (U = 1.7 eV on Mn)", "program": "dft", "known_error": "On oxides and halides with a U in our tests, it missed measured formation enthalpies by 0.03 eV per atom and volumes by 2% on average. Its competing phases and elements may have used any of our builds. Put on one zero, their energies agreed within 0.13 meV per atom in nine of ten, but about one magnetic run in fifty ended in another state."}, "notes": ["A learned potential took the relaxation's first steps, and DFT finished it. No distortion of lower symmetry was looked for, except any that an order of spins or orbitals brings, so the crystal may be unstable against one.", "The values with spin–orbit coupling rest on a further run, with no atom moved and the spins started along c. All the others leave it out.", "The hull is built from a list of measured and predicted phases of these elements, in the same method. Most of those were relaxed by a learned potential and then loosely by DFT, which in a few left the potential's cell as it was.", "The energies of the metals with a U, and of O₂, F₂ and Cl₂, each have a shift that is fitted to measured formation enthalpies.", "A label such as K1 counts that element's sites, in the structure's order.", "The formation energy is relative to bcc K, Mn's fitted energy, grey Sn and Cl₂'s fitted energy.", "Our list of phases has no other structure of this formula, so none was compared.", "In our tests on five chlorides and bromides, the gap in r²SCAN with a U was up to 1.5 eV too narrow.", "With spin–orbit coupling a gap in r²SCAN+U+rVV10 is usually too narrow, so it needn't be nearer the real one than the gap without.", "r²SCAN+U+rVV10 can choose the wrong magnetic order, or give one to a crystal that really has none."], "caution": "Some of these results are doubtful; see the notes after them.", "structure": {"cell": {"a": 7.202, "c": 9.226}, "sites": [["K", "1a", 0, 0, 0], ["K", "2d", "1/3", "2/3", 0.2884], ["Mn", "2d", "1/3", "2/3", 0.8428], ["Sn", "1b", 0, 0, 0.5], ["Cl", "3e", 0.5, 0, 0], ["Cl", "6i", 0.1704, 0.8296, 0.6895]], "relaxed_in": "r²SCAN+U+rVV10 (U = 1.7 eV on Mn)", "before_relaxation": {"source": "a calculated one from the Alexandria database", "space_group": "P-3m1", "cell": {"a": 7.298, "c": 9.326}, "sites": [["K", "1a", 0, 0, 0], ["K", "2d", "1/3", "2/3", 0.2831], ["Mn", "2d", "1/3", "2/3", 0.8403], ["Sn", "1b", 0, 0, 0.5], ["Cl", "3e", 0.5, 0, 0], ["Cl", "6i", 0.1715, 0.8285, 0.6896]]}}, "values": {"formation_energy_eV_per_atom": -1.751, "energy_above_hull_meV_per_atom": 63, "band_gap_eV": 3.28, "gap_is_direct": false, "least_direct_gap_eV": 3.36, "density_g_per_cm3": 2.66, "volume_Å3_per_atom": 27.63, "magnetic_order": "antiferromagnetic", "kind_of_order_is_decided_in_this_method": true, "net_moment_μB_per_formula_unit": 0.0, "formation_energy_with_spin_orbit_eV_per_atom": -1.749, "band_gap_with_spin_orbit_eV": 3.16, "dimensions_of_bonding": 3, "is_polar": false, "nearest_neighbours_Å": {"Mn–Cl": 2.48, "Sn–Cl": 2.75, "K–Cl": 3.38}, "neighbours": {"K1": "12 Cl (6 at 3.57 and 6 at 3.60 Å) [KCl₁₂ cuboctahedron]", "K2": "9 Cl (3 at 3.38 and 6 at 3.61 Å) [3 more Cl at 4.22 Å]", "Mn": "6 Cl (3 at 2.48 and 3 at 2.53 Å) [MnCl₆ octahedron]", "Sn": "6 Cl at 2.75 Å [SnCl₆ octahedron, angles 84 to 96°]", "Cl1": "2 Mn at 2.53 Å (180° apart) and 4 K (2 at 3.38 and 2 at 3.60 Å)", "Cl2": "1 Mn at 2.48 Å, 1 Sn at 2.75 Å (Mn–Cl–Sn 175°) and 3 K (1 at 3.57 and 2 at 3.61 Å)"}, "lowest_mixture_of_other_formulas": [{"formula": "KMnCl3", "space_group": "Pnma", "share_of_atoms": 0.611, "formation_energy_eV_per_atom": -1.919, "structure_is_from": "the Materials Project"}, {"formula": "KSn2Cl5", "space_group": "I4/mcm", "share_of_atoms": 0.267, "formation_energy_eV_per_atom": -1.444, "structure_is_from": "the Materials Project"}, {"formula": "K4MnCl6", "space_group": "R-3c", "share_of_atoms": 0.122, "formation_energy_eV_per_atom": -2.097, "structure_is_by_analogy": true}], "energy_above_that_mixture_meV_per_atom": 63}, "notes_on_the_results": {"notes": ["Through its 6 Cl, Mn shares corners with 3 Mn (Mn–Cl–Mn 180°) and 3 Sn. Through its 6 Cl, Sn shares corners with 6 Mn. That count leaves out K.", "In rougher runs, whose k-points may differ, another magnetic order lies only 2.8 meV per Mn above the one that is given, and has a gap in r²SCAN+U+rVV10 that is about 0.3 eV narrower.", "Occupations of the d shells' natural orbitals, out of 1 for each spin, with U = 1.7 eV on Mn: Mn, majority 1.00 × 3, 0.99 × 2 and minority 0.10 × 2, 0.03 × 3.", "The band gap is indirect, from K to H. The least direct gap lies at H."]}, "run_times": {"relaxation_and_ground_state": ["The learned potential PET-OMat, first guess at the structure, which DFT may not use (15 atoms): 7 s on 4 vCPUs (Intel Xeon).", "r²SCAN+U+rVV10 single point, 7 runs (spin-polarised): from 8 s (15 atoms, 18 k-points, light settings) to 20 s (15 atoms, 36 k-points) on 4 vCPUs (Intel Xeon), summing to 99 s.", "r²SCAN+U+rVV10 single point, 4 runs (30 atoms, spin-polarised, light settings): from 8 s to 28 s (both of those: 24 k-points) on 16 vCPUs (Intel Xeon), summing to 68 s.", "r²SCAN+U+rVV10 relaxation, 3 runs (15 atoms, spin-polarised): from 11 s (100 k-points, 2 steps) to 23 s (100 k-points, 4 steps) on 16 vCPUs (Intel Xeon), summing to 57 s.", "r²SCAN+U+rVV10 single point with band energies, 3 runs (15 atoms, spin-polarised): from 17 s (100 k-points, bands at 20 k-points) to 22 s (100 k-points, bands at 26 k-points) on 16 vCPUs (Intel Xeon), summing to 59 s.", "r²SCAN+U+rVV10+SOC single point with band energies, 2 runs (15 atoms, 18 k-points): 14 s (with a search for the band edges over many further k-points) and 24 s (bands at 10 k-points) on 16 vCPUs (Intel Xeon).", "Together these used 66 vCPU-minutes."]}}